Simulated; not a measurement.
{"formula": "Zr2VMo3", "space_group": "R-3m", "property": "Bader charges", "method": {"name": "r²SCAN, with Bader's analysis of the density", "program": "our DFT code", "known_error": "In our tests on over 100 crystals, our DFT code's and VASP's mean charges of an element differed by 0.01 e in the median, and by about 0.3 e at most, in perchlorates, where our DFT code's match a calculation with all the electrons."}, "notes": ["A Bader charge is not an oxidation state: in a salt it's usually smaller, and in an alloy it also counts how the atoms share the space.", "Our own script averages the atoms' charges, and gives any maximum of the density on a bond between two like atoms of a non-metal or metalloid to those atoms.", "Electrons between the atoms, as in an electride, count as an atom's unless the density has a maximum there."], "structure": {"cell": {"a": 5.317, "c": 13.082}, "sites": [["Zr", "6c", 0, 0, 0.375], ["V", "3a", 0, 0, 0], ["Mo", "9d", 0.5, 0, 0.5]], "relaxed_in": "r²SCAN", "starting_structure": "a calculated one from the Alexandria database"}, "values": {"mean_charges_e": {"Zr": 1.35, "V": 0.26, "Mo": -0.99}, "mean_basin_volumes_Å3": {"Zr": 15.1, "V": 13.8, "Mo": 20.9}}, "ground_state": {"method": "r²SCAN", "program": "our DFT code", "energy_above_hull_meV_per_atom": 0, "magnetic_order": "none"}, "run_times": {"this_property": ["Our DFT code, r²SCAN single point with Bader charges (6 atoms, 1,024 k-points): 22 s on 4 vCPUs (Intel Xeon)."]}}